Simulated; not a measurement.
{"material": "amorphous SiO₂/largely crystalline HfO₂ with an oxide layer of 75% V and 25% Ta", "family": "dipole layers between amorphous silica and largely crystalline hafnia", "design": {"dopant": "Ta", "codopant": "V", "share": 75}, "added_cations_1e14_per_cm2": {"Ta": 1.81, "V": 5.44}, "method": "Learned potentials made this structure. NEP89 quenched the two films, and PET-MAD relaxed them, and then, with every mass set to 25 u, melted the middle of the stack at 5000 K, held it at 3200 K for 4.5 ps, cooled it to 1400 K in 9 ps and then to 100 K, and relaxed it. r²SCAN at 500 eV (PAW, Γ point, dipole correction) then relaxed it for up to 12 steps, towards 0.12 eV/Å. Atoms tagged 0 stayed where the potentials put them, and those tagged 2 moved as one body. The undoped stacks' and crystalline oxides' values were calculated beforehand in the DFT code, with the same PAW files. A threshold shift is the vacuum step of a blank, which is the same stack with a layer of HfO₂, less this stack's.", "check_against_measurements": "This method missed its check: for six elements, differences between mean shifts were 0.32 V off, where 0.25 was allowed and predicting no change gives 0.44. That supports a large change's direction, and not its size. The other quantities are unchecked. No measured shift was compared for V.", "limits": "There is no silicon channel, gate metal or fixed charge, and the layer was put at the interface by hand. The potentials have no explicit long-range electrostatics. PET-MAD's energies favour large dipoles more than r²SCAN's do, so it probably exaggerates differences between layers. The slab's free faces can set its gap. The melt's height is fixed by an assumed volume for each oxide, which the added thickness mostly repeats.", "note": "This is one small glass. Its step scatters from glass to glass by 0.6 to 1.2 V, depending on the layer, so only the mean of many is a prediction. A state's shares are as the DFT code divides it among the atoms, and another division would give other shares.", "zero_of_the_shifts": "The blank only adds HfO₂ to HfO₂, which should shift nothing, yet its vacuum step lies 0.26 ± 0.05 V from that of the stack with no layer, for an unknown cause. So the zero of these shifts is unsure by about that much, and those from the blank were mostly more negative than the measured ones.", "threshold_shift_of_all_cells_V": {"mean": -0.383, "standard_error": 0.068, "cells": 124, "mean_from_the_stack_with_no_layer": -0.123}, "r2SCAN": {"vacuum_step_hafnia_less_silica_eV": -1.488, "slab_gap_eV": 2.307, "highest_filled_state_shares": {"O": 0.95, "Si": 0.0, "Hf": 0.05, "V": 0.0, "Ta": 0.0}, "lowest_empty_state_shares": {"O": 0.2, "Si": 0.0, "Hf": 0.03, "V": 0.76, "Ta": 0.01}, "threshold_shift_V": -0.303, "largest_force_left_eV_per_angstrom": 0.076, "dopants": {"Ta": {"effective_coordination_number": 5.27, "oxygen_bond_angstrom": 1.956, "share_of_its_oxygens_on_Si": 0.17, "share_of_its_oxygens_on_Hf": 0.5}, "V": {"effective_coordination_number": 3.71, "oxygen_bond_angstrom": 1.715, "share_of_its_oxygens_on_Si": 0.17, "share_of_its_oxygens_on_Hf": 0.48}}, "Si_O_Si_bridges": 44, "oxygens_on_one_Si": 8, "O_O_bonds": 0}, "structure_from_the_learned_potentials": {"cell_angstrom": [10.5, 10.5, 30.0], "elements": "O O Si O Si O Si O O O O Si O Si O O Si O O O O O O Si O O O O Si O O O Si Si Si O O Si O O Si O Si O O Si Si O O Si O Si Si O Si Si O O O O O O O O O O O Si O O Si Si Hf O O Hf O Hf Hf O O O O O O Hf O Hf O O O O O Hf Hf O Hf Hf O O Hf Hf O O Hf Hf Hf O O Hf O Hf O O O O O O Hf Hf O O O Hf O Hf O O O O O O O O O O O O Hf O O O Hf Hf V Ta O V O O O O V O V O O O O O O O O O V V O O O O O Ta", "tags": "1110001100010010101011111100111101111010010011000101000010111001101101012222221122122222112122221221112112112121112222121212112111211111211211211111111111111111111111111111", "positions_angstrom": [[5.674, 1.546, 12.485], [3.15, 5.625, 10.108], [0.261, 6.242, 10.894], [10.055, 2.446, 9.116], [4.059, 4.326, 6.166], [10.076, 6.903, 7.958], [2.962, 6.11, 11.648], [7.95, 2.355, 13.313], [9.13, 8.247, 6.079], [6.52, 6.773, 7.921], [8.006, 0.011, 6.011], [4.269, 8.703, 10.7], [5.602, 4.932, 6.1], [1.937, 6.441, 5.858], [0.944, 7.404, 9.931], [5.473, 0.71, 6.748], [4.709, 4.775, 13.921], [7.048, 4.171, 8.153], [5.94, 4.012, 13.164], [9.766, 10.467, 7.864], [9.346, 0.533, 10.445], [5.469, 7.984, 9.922], [3.429, 9.512, 9.56], [2.922, 0.569, 9.506], [4.951, 3.885, 9.718], [9.35, 6.517, 11.636], [3.003, 5.303, 5.32], [2.064, 6.485, 7.483], [8.039, 1.64, 14.763], [4.698, 3.447, 20.753], [2.14, 3.349, 9.501], [3.692, 5.175, 12.717], [3.913, 1.186, 6.592], [7.803, 6.811, 11.242], [6.553, 4.184, 9.771], [4.743, 9.781, 11.81], [1.385, 6.044, 12.037], [9.46, 9.825, 6.374], [7.115, 3.078, 10.853], [7.665, 1.368, 8.206], [1.809, 9.397, 6.116], [8.013, 7.87, 10.004], [6.841, 5.403, 7.098], [6.835, 9.361, 8.124], [6.98, 7.413, 12.512], [0.577, 3.356, 9.984], [6.793, 7.977, 8.98], [0.389, 10.054, 5.59], [3.007, 0.001, 5.883], [4.349, 0.835, 11.985], [3.948, 2.685, 5.874], [3.449, 4.301, 9.238], [1.074, 7.456, 8.319], [0.328, 6.162, 5.553], [9.141, 1.09, 8.88], [9.542, 6.713, 6.431], [1.394, 2.152, 15.244], [3.537, 4.511, 7.647], [3.88, 1.383, 10.539], [3.937, 3.954, 15.094], [0.063, 4.879, 10.028], [3.166, 1.264, 8.038], [1.465, 8.93, 7.678], [0.455, 2.587, 11.412], [3.484, 7.634, 11.622], [2.218, 7.992, 5.354], [8.976, 2.472, 15.748], [6.68, 2.796, 12.412], [8.254, 5.712, 6.318], [1.424, 0.528, 10.127], [6.946, 0.243, 7.254], [0.256, 0.965, 11.205], [9.952, 8.707, 24.243], [2.948, 2.21, 22.674], [8.197, 4.614, 24.669], [8.2, 0.8, 23.154], [9.946, 2.212, 22.671], [4.699, 0.8, 23.157], [9.885, 2.473, 20.495], [4.577, 5.482, 17.272], [2.948, 7.458, 22.657], [1.2, 9.852, 24.675], [6.638, 5.988, 19.194], [8.203, 9.856, 24.675], [9.95, 4.93, 22.855], [6.45, 8.708, 24.247], [6.448, 10.184, 22.865], [1.201, 6.045, 23.137], [8.091, 4.982, 17.219], [9.802, 1.164, 18.819], [4.696, 9.855, 24.68], [4.075, 7.888, 18.587], [9.955, 7.458, 22.655], [2.95, 3.463, 24.255], [6.449, 3.466, 24.25], [8.197, 2.17, 24.626], [4.923, 10.073, 19.431], [9.948, 3.464, 24.253], [9.951, 10.184, 22.859], [6.446, 1.007, 19.088], [2.978, 2.889, 16.535], [3.05, 2.188, 20.351], [4.701, 2.168, 24.631], [8.215, 6.859, 21.118], [4.781, 4.777, 19.217], [1.2, 0.799, 23.153], [1.082, 10.4, 19.145], [9.692, 5.857, 19.34], [1.2, 7.409, 24.613], [10.076, 7.476, 20.552], [1.2, 4.608, 24.671], [6.512, 2.402, 20.559], [1.323, 4.074, 17.224], [10.451, 8.201, 15.769], [6.45, 4.931, 22.849], [8.202, 7.416, 24.608], [6.445, 2.21, 22.67], [2.951, 4.928, 22.857], [2.983, 7.36, 20.465], [8.2, 6.048, 23.135], [1.169, 6.254, 20.994], [4.701, 4.612, 24.671], [8.224, 3.603, 20.67], [2.949, 8.706, 24.245], [4.597, 8.68, 20.866], [8.15, 10.38, 19.072], [1.195, 2.165, 24.628], [4.718, 6.118, 20.951], [8.022, 8.015, 15.019], [6.545, 3.606, 18.818], [6.452, 7.461, 22.656], [3.083, 0.347, 19.415], [1.27, 3.533, 20.233], [1.517, 8.69, 20.269], [4.809, 0.991, 21.022], [8.266, 1.003, 20.96], [4.703, 7.415, 24.608], [1.645, 1.531, 17.836], [6.336, 7.404, 20.61], [2.95, 10.183, 22.861], [10.233, 0.217, 16.4], [2.809, 5.538, 19.296], [4.7, 6.047, 23.136], [10.476, 2.308, 17.052], [4.359, 7.127, 17.025], [0.927, 4.968, 18.916], [8.54, 0.086, 14.526], [9.172, 9.567, 15.838], [5.494, 9.519, 14.544], [5.394, 6.164, 14.427], [6.584, 1.453, 15.523], [8.091, 9.681, 17.142], [7.975, 4.759, 18.765], [1.012, 6.752, 17.888], [5.294, 0.294, 15.78], [6.8, 8.99, 19.551], [5.759, 7.706, 16.374], [7.002, 5.568, 10.531], [2.927, 7.369, 15.984], [3.13, 1.136, 13.026], [5.198, 10.142, 17.3], [1.919, 9.978, 14.75], [3.909, 1.236, 15.742], [3.702, 3.069, 18.469], [1.372, 7.889, 16.687], [1.691, 0.843, 14.0], [1.105, 1.082, 20.912], [0.469, 0.407, 12.718], [1.688, 9.26, 17.54], [9.708, 9.168, 19.533], [9.791, 3.592, 18.616], [6.391, 7.806, 14.342]]}, "structure_after_r2SCAN": {"cell_angstrom": [10.5, 10.5, 30.0], "elements": "O O Si O Si O Si O O O O Si O Si O O Si O O O O O O Si O O O O Si O O O Si Si Si O O Si O O Si O Si O O Si Si O O Si O Si Si O Si Si O O O O O O O O O O O Si O O Si Si Hf O O Hf O Hf Hf O O O O O O Hf O Hf O O O O O Hf Hf O Hf Hf O O Hf Hf O O Hf Hf Hf O O Hf O Hf O O O O O O Hf Hf O O O Hf O Hf O O O O O O O O O O O O Hf O O O Hf Hf V Ta O V O O O O V O V O O O O O O O O O V V O O O O O Ta", "tags": "1110001100010010101011111100111101111010010011000101000010111001101101012222221122122222112122221221112112112121112222121212112111211111211211211111111111111111111111111111", "positions_angstrom": [[5.825, 1.535, 12.442], [3.23, 5.628, 10.077], [0.399, 6.185, 10.891], [10.055, 2.446, 9.116], [4.059, 4.326, 6.166], [10.076, 6.903, 7.958], [3.093, 6.087, 11.628], [8.22, 2.22, 13.101], [9.13, 8.247, 6.079], [6.52, 6.773, 7.921], [8.006, 0.011, 6.011], [4.316, 8.687, 10.711], [5.602, 4.932, 6.1], [1.937, 6.441, 5.858], [1.015, 7.374, 9.93], [5.473, 0.71, 6.748], [5.058, 4.733, 13.732], [7.048, 4.171, 8.153], [6.293, 4.027, 12.943], [9.766, 10.467, 7.864], [9.406, 0.487, 10.422], [5.522, 7.948, 9.966], [3.484, 9.466, 9.546], [3.011, 0.531, 9.476], [4.999, 3.863, 9.734], [9.475, 6.478, 11.587], [3.003, 5.303, 5.32], [2.064, 6.485, 7.483], [8.466, 1.457, 14.512], [5.406, 3.146, 20.366], [2.208, 3.312, 9.536], [3.958, 5.183, 12.624], [3.913, 1.186, 6.592], [7.955, 6.721, 11.105], [6.608, 4.116, 9.736], [4.822, 9.776, 11.791], [1.522, 5.956, 12.032], [9.46, 9.825, 6.374], [7.244, 2.947, 10.693], [7.665, 1.368, 8.206], [1.809, 9.397, 6.116], [8.088, 7.814, 9.903], [6.841, 5.403, 7.098], [6.835, 9.361, 8.124], [7.102, 7.303, 12.344], [0.632, 3.301, 9.987], [6.793, 7.977, 8.98], [0.389, 10.054, 5.59], [3.007, 0.001, 5.883], [4.515, 0.85, 11.865], [3.948, 2.685, 5.874], [3.499, 4.279, 9.239], [1.074, 7.456, 8.319], [0.328, 6.162, 5.553], [9.141, 1.09, 8.88], [9.542, 6.713, 6.431], [1.889, 1.997, 15.012], [3.537, 4.511, 7.647], [4.093, 1.335, 10.389], [4.372, 3.783, 14.839], [0.161, 4.835, 10.024], [3.166, 1.264, 8.038], [1.465, 8.93, 7.678], [0.502, 2.512, 11.404], [3.516, 7.638, 11.628], [2.218, 7.992, 5.354], [9.482, 2.243, 15.455], [6.919, 2.705, 12.276], [8.254, 5.712, 6.318], [1.518, 0.526, 10.088], [6.946, 0.243, 7.254], [0.333, 0.894, 11.161], [10.666, 8.394, 23.848], [3.663, 1.897, 22.28], [8.912, 4.301, 24.275], [8.915, 0.487, 22.76], [10.661, 1.899, 22.277], [5.414, 0.487, 22.763], [10.551, 2.172, 20.123], [5.25, 5.207, 16.923], [3.663, 7.145, 22.263], [1.914, 9.539, 24.28], [7.333, 5.657, 18.823], [8.918, 9.543, 24.281], [10.665, 4.618, 22.46], [7.165, 8.396, 23.852], [7.163, 9.872, 22.471], [1.916, 5.732, 22.743], [8.757, 4.76, 16.794], [10.45, 0.862, 18.412], [5.411, 9.542, 24.286], [4.656, 7.551, 18.167], [10.67, 7.145, 22.26], [3.665, 3.15, 23.861], [7.164, 3.154, 23.856], [8.912, 1.857, 24.232], [5.609, 9.791, 19.088], [10.663, 3.151, 23.859], [10.666, 9.872, 22.464], [7.143, 0.707, 18.714], [3.536, 2.639, 16.249], [3.721, 1.897, 19.968], [5.416, 1.855, 24.236], [8.928, 6.555, 20.727], [5.491, 4.486, 18.842], [1.915, 0.486, 22.759], [1.755, 10.117, 18.779], [10.388, 5.596, 18.933], [1.914, 7.096, 24.219], [10.778, 7.187, 20.166], [1.915, 4.295, 24.276], [7.206, 2.104, 20.18], [1.915, 3.825, 16.897], [11.065, 7.95, 15.372], [7.164, 4.618, 22.455], [8.917, 7.103, 24.214], [7.16, 1.898, 22.276], [3.666, 4.615, 22.462], [3.676, 7.052, 20.067], [8.915, 5.736, 22.741], [1.861, 5.945, 20.598], [5.416, 4.299, 24.277], [8.897, 3.282, 20.352], [3.664, 8.394, 23.851], [5.292, 8.352, 20.457], [8.833, 10.071, 18.723], [1.91, 1.852, 24.233], [5.421, 5.813, 20.556], [8.626, 7.842, 14.595], [7.261, 3.289, 18.39], [7.166, 7.148, 22.262], [3.759, 0.065, 19.059], [1.92, 3.234, 19.846], [2.216, 8.38, 19.865], [5.513, 0.692, 20.644], [8.97, 0.681, 20.58], [5.418, 7.102, 24.214], [2.251, 1.284, 17.517], [7.057, 7.083, 20.206], [3.664, 9.87, 22.467], [10.876, 0.022, 15.769], [3.498, 5.234, 18.926], [5.415, 5.734, 22.742], [11.052, 2.035, 16.672], [5.014, 6.838, 16.618], [1.608, 4.714, 18.57], [8.891, -0.097, 14.218], [9.753, 9.322, 15.375], [6.024, 9.366, 14.288], [5.728, 6.074, 14.37], [7.055, 1.313, 15.362], [8.842, 9.423, 16.782], [8.676, 4.415, 18.316], [1.707, 6.498, 17.502], [5.792, 0.124, 15.496], [7.47, 8.675, 19.135], [6.491, 7.531, 16.207], [7.142, 5.468, 10.468], [3.567, 7.172, 15.598], [3.224, 1.239, 12.771], [5.712, 9.911, 16.986], [2.496, 9.741, 14.325], [4.377, 0.993, 15.367], [4.366, 2.783, 18.12], [1.993, 7.647, 16.286], [1.961, 0.63, 13.804], [1.782, 0.792, 20.54], [0.636, 0.244, 12.621], [2.276, 9.043, 17.121], [10.398, 8.897, 19.206], [10.37, 3.317, 18.265], [6.886, 7.66, 14.203]]}, "run_times": ["melt and quench of 2 cells with the learned potential PET-MAD, 64 runs (172 atoms): 4,335 to 5,712 s each on 4 vCPUs (AMD EPYC).", "r²SCAN relaxation, 128 runs (172 atoms): 114 to 1,247 s each on 16 vCPUs (AMD EPYC, Intel Xeon).", "HSE06 single point, 4 runs (172 atoms): 740 to 2,369 s each on 16 vCPUs (AMD EPYC, Intel Xeon)."]}